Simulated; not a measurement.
{"formula": "Rh3Au2In8", "space_group": "Cmmm", "property": "plasma frequency and Fermi velocity", "method": {"name": "r²SCAN", "program": "The DFT code and BoltzTraP2 26.3.1", "known_error": "In our tests on 28 metals, its plasma frequencies missed the measured ones by 13% in the median and were mostly too high, most of all in the magnets Fe and FeSn, at 1.7 and 2.6 times the measured."}, "notes": ["BoltzTraP2 interpolated the bands from 928 irreducible k-points. The sums over the Fermi surface are at 300 K, without spin–orbit coupling. The plasma frequency is Drude's, unscreened. All electrons are taken to have one mean free path λ, which isn't calculated. Correlations that make electrons heavier are left out."], "structure": {"cell": {"a": 9.068, "b": 13.119, "c": 4.525}, "sites": [["Rh", "2a", 0, 0, 0], ["Rh", "4h", 0.2419, 0, 0.5], ["Au", "4i", 0, 0.2519, 0], ["In", "4j", 0, 0.1245, 0.5], ["In", "4j", 0, 0.3855, 0.5], ["In", "8p", 0.2448, 0.3807, 0]], "relaxed_in": "r²SCAN", "starting_structure": "a calculated one from the Alexandria database"}, "values": {"plasma_frequency_eV": 4.85, "rms_fermi_velocity_1e5_m_per_s": 7.2, "resistivity_times_mean_free_path_1e-16_ohm_m2": 16.3, "lowest_plasma_frequency_eV": 4.74, "highest_plasma_frequency_eV": 4.93, "resistivity_times_mean_free_path_along_best_axis_1e-16_ohm_m2": 15.5, "resistivity_times_mean_free_path_along_worst_axis_1e-16_ohm_m2": 17.4}, "ground_state": {"method": "r²SCAN", "program": "dft", "energy_above_hull_meV_per_atom": 19, "magnetic_order": "none"}, "notes_on_the_results": {"notes": ["The plasma frequency is 4.93 eV along c, 4.88 along b and 4.74 along a, with a root mean square of 4.85. On their own k-mesh, these sums have 0.36 states per eV and atom at the Fermi level.", "The resistivity times λ is 15.5 × 10⁻¹⁶ Ω m² along c, 16.1 along b and 17.4 along a, with a harmonic mean of 16.3."]}, "run_times": {"this_property": ["r²SCAN single point with band energies, 7 runs (13 atoms, 180 k-points): from 14 s (bands at 54 k-points) to 47 s (bands at 928 k-points) on 16 vCPUs, summing to 3.6 min.", "BoltzTraP2, band interpolation and Boltzmann transport, 4 runs (13 atoms, 7 bands): from 7 s (54 irreducible k-points) to 11 s (928 irreducible k-points) on 4 vCPUs (Intel Xeon), summing to 39 s.", "Together these used 60 vCPU-minutes."]}}